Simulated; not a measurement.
{"film": "Rh", "face": "Rh(211)", "precursor": "Rh(MeCp)(chd)", "co_reactants": ["HCOOH"], "abbreviations": {"MeCpH": "1-methylcyclopentadiene, C6H8", "MeCp": "methylcyclopentadienyl, C6H7", "chd": "1,3-cyclohexadiene, C6H8", "C6H6": "benzene, C6H6"}, "about": "A calculated cycle of thermal atomic layer deposition (ALD), in growth on one face of the film itself, so it says nothing of nucleation on another material. Its values are calculated, and use a measurement only where they say so. The precursor and the process may never have been tried, and volatility wasn't calculated. * marks an adsorbed species, (g) a gas and (s) a solid. Formulas show which atoms are joined, and no multiple bonds.", "caveat": "In rev-vdW-DF2's tests of this slab with Cl, CO and an adatom, a finer k-mesh than the energies' moved an energy of adsorption by up to 0.02 eV (1.3%), a wider cell (where the site was the same) by 0.006 eV (0.4%), and more held layers by 0.03 eV (1.7%), where the percentages are of those energies' mean size. The clean slab has no moment in rev-vdW-DF2, but r²SCAN+rVV10 has a magnetic state that is 2 meV an atom lower, which isn't used.", "series": ["Thermal ALD on Rh(211) with HCOOH, in which the metal's precursor changes", "Thermal ALD on Rh(211) from Rh(MeCp)(chd), in which the co-reactant changes", "Thermal ALD from Rh(MeCp)(chd) and HCOOH, in which the film or its face changes"], "conditions": "Rh(MeCp)(chd) at 10 Pa for 2 s, then HCOOH at 100 Pa for 10 s, each followed by 5 s in vacuum.", "method": {"slab": "The slab was cut from the crystal at rev-vdW-DF2's lattice (a = 3.811 Å), and is 8.4 Å thick, with its lowest 50% of atoms held. It has (111) terraces three atoms wide, between (100) steps.", "dft": "Plane-wave PAW DFT in our DFT code. Each adsorbed fragment and each step was calculated alone on a slab about 11 to 14 Å wide. Learned potentials proposed poses and paths, and rev-vdW-DF2 gave the structures and the adsorbates' harmonic vibrations. r²SCAN+rVV10, optB88-vdW and RPBE are single points on those. optB88-vdW is close kin to rev-vdW-DF2, so their agreement shows little. RPBE has no dispersion, and can leave a molecule unbound on those structures, which acts as a false barrier to its landing, so its kinetics means little for bulky precursors.", "network": "The steps were listed by rule: the loss of each ligand, the scissions of small fragments, chosen transfers of H and of ligands, and the ways to volatile products. A step outside that list may be faster. A metal complex or silane that any of our cycles doses is taken only in the pose in which it lands, even where a step makes it on the face. Some have a form that is lower by 0.2 to about 2 eV, so such a step can be far too slow. A larger ligand breaks down only by the one or two routes that a rough search with the learned potential PET-MAD found easiest, and takes H in one order. That choice matters: for one Ru precursor, adding other cycles' carbon fragments cut the growth 7 to 600 times, and the precursor's own deposition thousands of times.", "rates": "Harmonic transition-state theory, on the adsorbates' own modes less a saddle's lowest, with those under 50 cm⁻¹ raised to that, and ideal gases with their full entropy. There's no tunnelling, and equivalent paths count once. Diffusion and a molecule's landing in its adsorbed state are assumed to have no barrier. An atom joins or leaves a solid, with no barrier, as a bare adatom. On a flat face a lone one usually lies well above the solid, so the last ligand may leave more easily at a real step or island. A metal atom can also do so with one of the face's O, as at a kink, and in a further run with one halogen. Either can give etching, which may or may not be real. Where DFT's layers of a compound film's own elements, or of Al or Zn, gather into islands, atoms also pass straight between those and the solids, which can speed etching as well as growth, though a step's values are a lone adatom's. Other atoms first have to leave theirs.", "simulation": "Our own mean-field rate equations, with 15 sites a nm² and nothing fitted to measurements, ran from the clean face for up to 100 cycles. Residues can go on building up for thousands, so even a growth that isn't marked as still changing may later fall, or stop. By-products never return, one with a metal, Si or B but no C or H leaves no faster than its vapour pressure in that functional allows (where it isn't also a reactant, and the calculated solids and 100 Pa of O2 can make it up; RPBE's is often many powers of ten above the others', and can give false etching), and the face keeps its structure. In a cycle, residues stay on top and block the face, and a solid that their chemical potentials favour is only noted. The precursor was also run by itself, on the steps that all its cycles on this face share, and once more with its metal's carbides, nitrides, oxides and phosphides free to grow and one atomic layer of the film within reach. Any carbon of its own can also become graphite, with no barrier, in a third such run, and in no other. In those three its own O, and its N except on a nitride, are crowded as its other fragments are. No other solid has a surface of its own, so the model can miss the growth of an oxide that ends a real window. The cycles ended sooner only where they repeated exactly, or were very slow to integrate. Any others are marked as still changing if their deposit varied by over 5% plus 0.005 atoms a nm² in the last 30, unless they swing. A swing's mean can depend on the time steps. Bare foreign adatoms that are under 1e-20 a site name no solid, unless the face also holds islands of them, or bare carbon chains.", "crowding": "A fragment's binding weakens as in DFT's layers of it, or of one with the same two or more atoms other than H, and steeply beyond the densest, which a small cell can make too sharp for a large ligand. Any other, and NH3, is raised by the layer's spreading pressure times its van der Waals footprint, and if it's volatile by at most its binding. Any attraction in DFT's layers is left out, unless single atoms gather into islands. A gas with a calculated vapour pressure counts as volatile above 1e-4 Pa, a sharp switch that can itself start or stop the growth. Only this cycle's own layers lend their curves, so another cycle on this face may crowd the same fragment differently. A molecule that may lie on top of the layer takes almost no room, so one that evaporates slowly can pile up past a layer. A metal complex's saddle is raised as its reactants are, and any other by the mean of its two sides. There are no hydrogen bonds between unlike species, so NH3 and H2O are hindered too much. In 5678 of our rev-vdW-DF2 calculations of a fragment or a saddle in a layer of another, made after this rule was chosen, the mean rise was 0.52 eV, and 0.80 eV by this rule, whose mean error was 0.50 eV (77% of the rises' mean size). 40% of those layers were of O, CO, Cl or F, and 75% on pure metals. A full layer can jam, since a step's products need their whole size in it, which can give a false lack of growth. Growth can be very sensitive to those sizes: making one residue 7% smaller cut one cycle's a hundredfold, and giving fragments that differ only in H their own sizes, in place of one, moved some onsets by over 200 K, in several functionals alike. The model also assumes that H crowds only H, that bare metal atoms crowd only each other, that a co-reactant's own O, N, halogen, Si, B, Al or Zn species crowd only each other (but for O beside a halide or oxide precursor), and that all the rest crowd each other. In DFT's layers those groups do crowd each other. The assumption stands in for a real layer's defects and for reactions on top of it, so the groups' amounts can add up to more than a real face holds. One further run has a single group. Where a layer was calculated in two cells, and its lone fragment binds more strongly in the wider one than in the narrower, that gain is left out, as is any smaller repulsion."}, "checks_against_measurements": ["This model missed our pass mark against published processes (70% of each outcome right, and temperatures within 50 K, better than guessing their median and 75% in order). So did an earlier version, whose cases guided its changes. It ran at its own doses, on flat faces, and is fitted to no case, but wasn't built blind to any. Growth counted, self-limited or not, at any temperature that the paper tried, unless one foreign solid stayed favoured. The figures are rev-vdW-DF2's. Its new cases are too few for a pass. Of 6 processes that grew the metal, it grew it in 3, but all of those are just old cases with one more dose. In 6 that grew an oxide or a nitride, it grew no metal, but nothing else either. For 7 precursors, its temperatures of decomposition were a mean 219 K from the published ones (42% of the absolute temperature; +162 K with its sign), or 120 K (23%; +40 K) if their carbon can become graphite, against 85 K for guessing their median. Many of the published ones are only upper bounds, and one is disputed. On the old cases, which are no test of the changes, it grew the metal in 19 of the 24 that did (RPBE in 4, and rev-vdW-DF2 in 2 if every adsorbate crowds every other), and wrongly in 3 of the 11 that didn't. It was off by 78 K (16%; +58 K) in 18 lowest reported temperatures of growth, against 47 K for guessing, and by 267 K (50%; +255 K) in 8 of decomposition, or 126 K (24%; +37 K) with graphite, against 86 K. Temperatures outside 50 to 650 °C count as those ends, and without graphite 9 of the 15 precursors didn't decompose below 650 °C. Most of the processes that grew the metal burn the ligands of Ru, Rh or Ir, and none confirms the model's growth from a chloride, or of a silicide or an aluminide.", "Against the tabulated enthalpies of 26 whole reactions of 12 precursors (halides, carbonyls and RuO₄), for each molecule of precursor, the mean absolute error was 1.57 eV (47% of the mean size) in rev-vdW-DF2, 1.59 (47%) in r²SCAN+rVV10, 1.94 (57%) in optB88-vdW and 1.76 (52%) in RPBE. Every one was too far uphill in every method, so the methods' spread doesn't show this error. VASP repeated three of them in all but RPBE, and was a further 0.05 to 0.36 eV uphill (2% to 13% of the error). In rev-vdW-DF2, 93 differences between them of over 0.3 eV (5.1 on average) were 15% off, and 95% had the right sign. So rev-vdW-DF2 missed our pass mark (0.5 eV and 15%). For 3 that burn two precursors' ligands, the mean absolute error was 5.53 eV (8.9% of the mean size) in rev-vdW-DF2, 4.46 (7.1%) in r²SCAN+rVV10, 5.67 (9.1%) in optB88-vdW and 4.88 (7.8%) in RPBE. So rev-vdW-DF2 missed our pass mark (the same).", "Against 15 barriers of small molecules on Ru, Rh, Ir and NiAl, derived from measurements (three are those of functionals that match molecular beams, one of them RPBE), the mean absolute error was 0.41 eV (46% of the mean size) in rev-vdW-DF2, 0.50 (55%) in r²SCAN+rVV10, 0.35 (39%) in optB88-vdW and 0.16 (18%) in RPBE. On average rev-vdW-DF2 put the 7 from the gas 0.56 eV (77%) too low, the 5 splittings on the surface 0.29 eV (31%) too low and the 3 recombinations 0.28 eV (22%) too high. In rev-vdW-DF2, 29 differences between them of over 0.2 eV (0.87 on average) were 58% off, and 86% had the right sign. So rev-vdW-DF2 missed our pass mark (0.2 eV and 25%, with differences under 50% off and 85% right in sign). RPBE met it. Trends between faces are barely tested. No measured case had a halogen, a precursor or a large ligand, or was on Mo or a silicide.", "Against 9 binding energies of H, O and small molecules on Ru, Rh and Ir, derived from measurements, the mean absolute error was 0.33 eV (29% of the mean size) in rev-vdW-DF2, 0.49 (43%) in r²SCAN+rVV10, 0.33 (29%) in optB88-vdW and 0.29 (25%) in RPBE. In rev-vdW-DF2, all of them were too strong. RPBE's error is mostly that of NH₃ and two alkanes, which it binds too weakly or not at all. In rev-vdW-DF2, 7 differences between them of over 0.2 eV (0.61 on average) were 25% off, and 100% had the right sign. So rev-vdW-DF2 missed our pass mark (0.2 eV and 25%, with differences under 50% off and 85% right in sign). Trends between faces are barely tested. No measured case had a halogen, a precursor or a large ligand, or was on Mo or a compound."], "this_network": {"fragments": 71, "steps": {"with a saddle": 102, "with no saddle on their lowest proposed path": 2}, "layers": 13}, "how_steps_are_given": "Each functional's list is the reaction energy and the barrier (electronic, in eV), and log10 of the rate constant per second at 200, 300 and 400 °C. All are for the bare face, and count from reactants that lie apart, so crowding changes them. A rate is the constant times each reactant's coverage, and a landing's is for one site at its dose's pressure. The bonds and the prefactor are rev-vdW-DF2's, and the prefactor goes with the electronic barrier at 300 °C. The lists of fastest steps rank only scissions, chosen transfers and desorption, and not additions or most other reverse steps, which may be faster.", "cycle": {"simulation": "rev-vdW-DF2's at 375 °C", "outcome": "self-limited growth", "its last cycle's balance for each Rh atom, to two figures, without traces but with side reactions, which an endless supply of gas can make huge": "Rh(MeCp)(chd)(g) + 3300 HCOOH(g) → Rh(s) + 0.91 cyclo[C(CH2)CHCHCHCH](g) + 0.92 C6H6(g) + 830 CO2(g) + 2500 CO(g) + 830 H2(g) + 2500 H2O(g)", "doubt": "For its gases to leave at 375 °C, the model's crowding has to weaken their binding: cyclo[C(CH2)CHCHCHCH]'s by at least 1.2 eV. On a real face they may stay, or react in another way.", "route": "One closed route along that cycle's net flows, for one unit of Rh. Others run beside it, so its net reaction needn't be the balance.", "net": {"reaction": "Rh(MeCp)(chd)(g) + 24 HCOOH(g) → Rh(s) + 36 CO(g) + 39/2 H2(g) + 12 H2O(g)", "electronic energy, and free energy at 200, 300 and 400 °C with each gas at 1 bar, in eV": {"rev-vdW-DF2": [38.76, 3.9, -2.12, -8.15], "r²SCAN+rVV10": [41.78, 6.92, 0.9, -5.13], "optB88-vdW": [35.91, 1.05, -4.97, -11.0], "RPBE": [32.01, -2.85, -8.87, -14.9]}, "agreement": "The functionals disagree on the sign at 300 °C, where they differ by up to 9.77 eV, or 232% of its mean size.", "by_other_methods": {"about": "Enthalpy at 298 K, partly from measurement. The gases and the solid's free atoms are in each method, in Gaussians, with rev-vdW-DF2's vibrations. The atoms condense by their elements' measured enthalpies of sublimation (CRC Handbook, 2000), and a compound forms from its elements in rev-vdW-DF2. It has no spin–orbit coupling, whose lowering of a heavy atom would put deposition further downhill. No rate or simulation uses it. Against the tabulated enthalpies of 12 reductions of gaseous halides and oxides by H₂, the mean absolute error was 0.46 eV (20% of the mean size) in ωB97M-V, 0.55 (23%) in ωB97M(2) and 0.35 (15%) in CCSD(T). So ωB97M-V missed our pass mark (0.5 eV and 15%). On the 26 reactions by which the slabs' methods were checked, the mean absolute error was 0.72 eV (21% of the mean size) in ωB97M-V, 0.85 (25%) in ωB97M(2) and 0.32 (9.4%) in CCSD(T). On the 3 that burn ligands, the mean absolute error was 1.68 eV (2.7% of the mean size) in ωB97M-V, 1.68 (2.7%) in ωB97M(2) and 0.32 (2.1%) in CCSD(T) (on the 1 that gave a value). No scored case had Rh or Ir.", "enthalpy_at_25_°C_eV": {"CCSD(T)": 19.62, "ωB97M-V": 22.24, "ωB97M(2)": 21.67}}}, "doses": [{"dose": "Rh(MeCp)(chd)", "sum": "Rh(MeCp)(chd)(g) → Rh(s) + 2 CCHCHCHC* + 9/2 H2(g) + 2 C*", "steps": [{"step": "Rh(MeCp)(chd)(g) → Rh(MeCp)(chd)*", "rev-vdW-DF2": [-3.31, 0.0, 3.7, 3.7, 3.6], "r²SCAN+rVV10": [-3.96, 0.0, 3.7, 3.7, 3.6], "optB88-vdW": [-3.23, 0.0, 3.7, 3.7, 3.6], "RPBE": [0.03, 0.03, -2.2, -2.2, -2.2]}, {"step": "Rh(MeCp)(chd)* → Rh(chd)* + (MeCp)*", "note": "Its top is the highest of several saddles.", "rev-vdW-DF2": [-1.84, 0.05, 12.4, 12.4, 12.5], "r²SCAN+rVV10": [-1.82, 0.05, 12.3, 12.4, 12.5], "optB88-vdW": [-1.88, 0.04, 12.4, 12.5, 12.5], "RPBE": [-2.44, 0.02, 12.6, 12.6, 12.7], "bonds_at_the_saddle": "Rh–C 2.21 Å", "log10_prefactor": 12.8}, {"step": "Rh(chd)* → Rh(cyclo[CH2CHCHCHCHCH])* + H*", "rev-vdW-DF2": [-0.44, 0.32, 10.6, 11.0, 11.3], "r²SCAN+rVV10": [-0.55, 0.3, 10.8, 11.2, 11.5], "optB88-vdW": [-0.35, 0.41, 9.7, 10.3, 10.7], "RPBE": [-0.31, 0.42, 9.5, 10.1, 10.6], "bonds_at_the_saddle": "C–H 1.46 Å", "log10_prefactor": 13.8}, {"step": "Rh(cyclo[CH2CHCHCHCHCH])* → Rh* + cyclo[CH2CHCHCHCHCH]*", "rev-vdW-DF2": [0.07, 0.62, 6.4, 7.5, 8.3], "r²SCAN+rVV10": [0.1, 0.65, 6.0, 7.2, 8.0], "optB88-vdW": [0.05, 0.59, 6.7, 7.8, 8.5], "RPBE": [0.08, 0.61, 6.4, 7.5, 8.3], "bonds_at_the_saddle": "Rh–C 3.25 Å", "log10_prefactor": 12.9}, {"step": "cyclo[CH2CHCHCHCHCH]* → C6H6* + H*", "rev-vdW-DF2": [-0.6, 0.38, 10.1, 10.6, 11.0], "r²SCAN+rVV10": [-0.7, 0.34, 10.5, 10.9, 11.3], "optB88-vdW": [-0.55, 0.46, 9.2, 9.8, 10.3], "RPBE": [-0.49, 0.5, 8.7, 9.5, 10.1], "bonds_at_the_saddle": "C–H 1.44 Å", "log10_prefactor": 13.9}, {"step": "(MeCp)* → cyclo[C(CH2)CHCHCHCH]* + H*", "rev-vdW-DF2": [-0.31, 0.41, 9.5, 10.0, 10.4], "r²SCAN+rVV10": [-0.43, 0.33, 10.4, 10.7, 11.0], "optB88-vdW": [-0.26, 0.5, 8.5, 9.2, 9.7], "RPBE": [0.0, 0.62, 7.2, 8.1, 8.8], "bonds_at_the_saddle": "C–H 1.46 Å", "log10_prefactor": 13.6}, {"step": "cyclo[C(CH2)CHCHCHCH]* → cyclo[C(CH)CHCHCHCH]* + H*", "rev-vdW-DF2": [0.32, 0.77, 5.9, 7.1, 7.9], "r²SCAN+rVV10": [0.23, 0.75, 6.0, 7.2, 8.0], "optB88-vdW": [0.44, 0.87, 4.8, 6.2, 7.1], "RPBE": [0.47, 0.86, 4.9, 6.2, 7.2], "bonds_at_the_saddle": "C–H 1.68 Å", "log10_prefactor": 13.8}, {"step": "C6H6* → cyclo[CCHCHCHCHCH]* + H*", "rev-vdW-DF2": [0.23, 0.89, 5.6, 7.0, 8.0], "r²SCAN+rVV10": [0.06, 0.78, 6.8, 7.9, 8.8], "optB88-vdW": [0.37, 1.05, 3.9, 5.6, 6.8], "RPBE": [0.63, 1.29, 1.4, 3.5, 5.0], "bonds_at_the_saddle": "C–H 1.58 Å", "log10_prefactor": 14.8}, {"step": "cyclo[C(CH)CHCHCHCH]* → cyclo[C(C)CHCHCHCH]* + H*", "rev-vdW-DF2": [-0.41, 0.21, 11.8, 12.0, 12.2], "r²SCAN+rVV10": [-0.46, 0.21, 11.8, 12.0, 12.2], "optB88-vdW": [-0.39, 0.26, 11.3, 11.6, 11.8], "RPBE": [-0.4, 0.24, 11.5, 11.8, 12.0], "bonds_at_the_saddle": "C–H 1.53 Å", "log10_prefactor": 13.9}, {"step": "cyclo[CCHCHCHCHCH]* → cyclo[CCCHCHCHCH]* + H*", "rev-vdW-DF2": [0.13, 0.75, 6.4, 7.6, 8.4], "r²SCAN+rVV10": [0.21, 0.81, 5.8, 7.1, 8.0], "optB88-vdW": [0.15, 0.81, 5.8, 7.1, 8.0], "RPBE": [0.03, 0.79, 6.0, 7.3, 8.1], "bonds_at_the_saddle": "C–H 1.59 Å", "log10_prefactor": 14.2}, {"step": "cyclo[CCCHCHCHCH]* → cyclo[CCCCHCHCH]* + H*", "rev-vdW-DF2": [0.3, 0.93, 4.8, 6.3, 7.4], "r²SCAN+rVV10": [0.26, 0.91, 5.1, 6.6, 7.6], "optB88-vdW": [0.26, 1.0, 4.1, 5.7, 6.9], "RPBE": [0.07, 1.04, 3.7, 5.4, 6.6], "bonds_at_the_saddle": "C–H 1.70 Å", "log10_prefactor": 14.5}, {"step": "cyclo[C(C)CHCHCHCH]* → cyclo[C(C)CCHCHCH]* + H*", "rev-vdW-DF2": [0.27, 0.82, 5.4, 6.7, 7.7], "r²SCAN+rVV10": [0.07, 0.72, 6.4, 7.6, 8.4], "optB88-vdW": [0.41, 0.91, 4.5, 6.0, 7.1], "RPBE": [0.58, 0.85, 5.1, 6.5, 7.5], "bonds_at_the_saddle": "C–H 1.63 Å", "log10_prefactor": 14.0}, {"step": "cyclo[CCCCHCHCH]* → CCHCHCHCC*", "rev-vdW-DF2": [-0.63, 0.52, 7.7, 8.6, 9.2], "r²SCAN+rVV10": [-0.79, 0.48, 8.1, 8.9, 9.5], "optB88-vdW": [-0.44, 0.64, 6.4, 7.5, 8.3], "RPBE": [-0.25, 0.76, 5.2, 6.5, 7.4], "bonds_at_the_saddle": "C–C 1.87 Å", "log10_prefactor": 13.2}, {"step": "cyclo[C(C)CCHCHCH]* → CCHCHCHCC*", "rev-vdW-DF2": [-0.44, 0.71, 6.2, 7.4, 8.3], "r²SCAN+rVV10": [-0.43, 0.74, 5.8, 7.2, 8.1], "optB88-vdW": [-0.44, 0.74, 5.8, 7.2, 8.1], "RPBE": [-0.54, 0.72, 6.0, 7.3, 8.3], "bonds_at_the_saddle": "C–C 2.00 Å", "log10_prefactor": 13.7}, {"step": "CCHCHCHCC* → CCHCHCHC* + C*", "times": "2", "rev-vdW-DF2": [-0.65, 1.23, 0.7, 2.9, 4.5], "r²SCAN+rVV10": [-0.75, 1.29, 0.1, 2.5, 4.1], "optB88-vdW": [-0.59, 1.25, 0.5, 2.8, 4.4], "RPBE": [-0.55, 1.14, 1.6, 3.7, 5.2], "bonds_at_the_saddle": "C–C 1.97 Å", "log10_prefactor": 13.8}, {"step": "2 H* → H2*, with no saddle by assumption", "times": "9/2", "note": "Many starts of H2* fell apart as they relaxed on the learned potential PET-MAD, so the simulation lets it split and rejoin with no saddle, beside any path that has one. DFT didn't test that.", "reaction_energy_eV": {"rev-vdW-DF2": 0.54, "r²SCAN+rVV10": 0.6, "optB88-vdW": 0.52, "RPBE": 0.48}}, {"step": "H2* → H2(g)", "times": "9/2", "rev-vdW-DF2": [0.59, 0.59, 8.3, 9.3, 10.0], "r²SCAN+rVV10": [0.75, 0.75, 6.5, 7.8, 8.7], "optB88-vdW": [0.52, 0.52, 9.0, 9.8, 10.4], "RPBE": [0.38, 0.38, 10.5, 11.1, 11.5], "log10_prefactor": 14.4}, {"step": "Rh* → Rh(s)", "reaction_energy_eV": {"rev-vdW-DF2": -0.4, "r²SCAN+rVV10": -0.39, "optB88-vdW": -0.38, "RPBE": -0.34}}]}, {"dose": "HCOOH", "sum": "2 CCHCHCHC* + 24 HCOOH(g) + 2 C* → 36 CO(g) + 15 H2(g) + 12 H2O(g)", "steps": [{"step": "CCHCHCHC* → CHCHC* + CHC*", "times": "2", "rev-vdW-DF2": [-0.08, 1.17, 1.4, 3.5, 5.0], "r²SCAN+rVV10": [-0.24, 1.15, 1.6, 3.7, 5.1], "optB88-vdW": [-0.01, 1.24, 0.7, 2.9, 4.4], "RPBE": [-0.09, 1.22, 0.9, 3.0, 4.6], "bonds_at_the_saddle": "C–C 2.01 Å", "log10_prefactor": 13.8}, {"step": "HCOOH(g) → HCOOH*", "times": "24", "rev-vdW-DF2": [-1.0, 0.0, 5.1, 5.0, 5.0], "r²SCAN+rVV10": [-1.19, 0.0, 5.1, 5.0, 5.0], "optB88-vdW": [-1.03, 0.0, 5.1, 5.0, 5.0], "RPBE": [-0.38, 0.0, 5.1, 4.9, 4.6]}, {"step": "CHCHC* → CHC* + CH*", "times": "2", "rev-vdW-DF2": [-0.37, 1.21, 0.7, 2.9, 4.4], "r²SCAN+rVV10": [-0.51, 1.26, 0.2, 2.5, 4.1], "optB88-vdW": [-0.24, 1.28, -0.1, 2.3, 3.9], "RPBE": [-0.22, 1.25, 0.3, 2.5, 4.1], "bonds_at_the_saddle": "C–C 1.70 Å", "log10_prefactor": 13.5}, {"step": "HCOOH* → COOH* + H*", "times": "24", "rev-vdW-DF2": [-0.56, 0.16, 11.6, 11.7, 11.8], "r²SCAN+rVV10": [-0.69, 0.08, 12.4, 12.3, 12.3], "optB88-vdW": [-0.51, 0.23, 10.8, 11.0, 11.2], "RPBE": [-0.49, 0.25, 10.6, 10.9, 11.1], "bonds_at_the_saddle": "C–H 1.37 Å", "log10_prefactor": 13.1}, {"step": "COOH* → CO* + OH*", "times": "24", "rev-vdW-DF2": [-0.97, 0.51, 8.6, 9.5, 10.2], "r²SCAN+rVV10": [-1.05, 0.56, 8.1, 9.1, 9.8], "optB88-vdW": [-0.99, 0.46, 9.1, 9.9, 10.5], "RPBE": [-0.92, 0.47, 9.0, 9.9, 10.4], "bonds_at_the_saddle": "C–O 1.74 Å", "log10_prefactor": 14.0}, {"step": "CHC* → CH* + C*", "times": "4", "rev-vdW-DF2": [-0.02, 1.45, -1.7, 0.9, 2.8], "r²SCAN+rVV10": [-0.16, 1.52, -2.4, 0.3, 2.3], "optB88-vdW": [0.11, 1.52, -2.4, 0.3, 2.3], "RPBE": [0.09, 1.49, -2.1, 0.6, 2.5], "bonds_at_the_saddle": "C–C 1.91 Å", "log10_prefactor": 13.7}, {"step": "CH* → C* + H*", "times": "6", "rev-vdW-DF2": [-0.16, 0.72, 6.8, 7.9, 8.7], "r²SCAN+rVV10": [-0.24, 0.72, 6.8, 7.9, 8.7], "optB88-vdW": [-0.09, 0.81, 5.8, 7.1, 8.0], "RPBE": [-0.11, 0.77, 6.2, 7.5, 8.3], "bonds_at_the_saddle": "C–H 1.37 Å", "log10_prefactor": 14.2}, {"step": "2 OH* → H2O* + O*", "times": "12", "rev-vdW-DF2": [0.6, 0.68, 6.3, 7.4, 8.1], "r²SCAN+rVV10": [0.72, 0.75, 5.6, 6.7, 7.6], "optB88-vdW": [0.62, 0.68, 6.3, 7.3, 8.1], "RPBE": [0.54, 0.8, 5.0, 6.3, 7.2], "bonds_at_the_saddle": "O–H 1.30 Å, H–O 1.16 Å", "log10_prefactor": 13.3}, {"step": "H2O* → H2O(g)", "times": "12", "rev-vdW-DF2": [0.65, 0.65, 8.3, 9.4, 10.0], "r²SCAN+rVV10": [0.8, 0.8, 6.8, 8.1, 8.9], "optB88-vdW": [0.65, 0.65, 8.3, 9.3, 10.0], "RPBE": [0.23, 0.23, 12.8, 13.0, 13.1], "log10_prefactor": 15.1}, {"step": "C* + O* → CO*", "times": "12", "rev-vdW-DF2": [-0.45, 1.25, -0.7, 1.6, 3.3], "r²SCAN+rVV10": [-0.34, 1.33, -1.5, 1.0, 2.7], "optB88-vdW": [-0.59, 1.19, 0.0, 2.2, 3.7], "RPBE": [-0.75, 1.32, -1.4, 1.0, 2.8], "bonds_at_the_saddle": "C–O 2.04 Å", "log10_prefactor": 12.7}, {"step": "CO* → CO(g)", "times": "36", "rev-vdW-DF2": [2.17, 2.17, -6.7, -2.8, -0.1], "r²SCAN+rVV10": [2.37, 2.37, -8.8, -4.5, -1.6], "optB88-vdW": [2.11, 2.11, -6.1, -2.3, 0.3], "RPBE": [1.76, 1.76, -2.3, 0.9, 3.0], "log10_prefactor": 16.3}, {"step": "2 H* → H2*, with no saddle by assumption", "times": "15", "values": "as above"}, {"step": "H2* → H2(g)", "times": "15", "values": "as above"}]}]}, "competing_reactions": {"fastest_steps_of_each_reactant_and_ligand": {"Rh(MeCp)(chd)*": [{"step": "Rh(MeCp)(chd)* → Rh(chd)* + (MeCp)*", "values": "as above"}, {"step": "Rh(MeCp)(chd)* → Rh(cyclo[CH2CHCHCHCHCH])(MeCp)* + H*", "note": "Its top is the highest of several saddles.", "rev-vdW-DF2": [-1.94, 0.25, 10.4, 10.9, 11.2], "r²SCAN+rVV10": [-2.05, 0.36, 9.2, 9.9, 10.4], "optB88-vdW": [-1.89, 0.22, 10.7, 11.2, 11.5], "RPBE": [-2.2, 0.0, 13.0, 13.1, 13.1], "bonds_at_the_saddle": "C–H 1.11 Å", "log10_prefactor": 13.1}, {"step": "Rh(MeCp)(chd)* → Rh(MeCp)* + chd*", "note": "Its top is the highest of several saddles.", "rev-vdW-DF2": [-1.98, 0.25, 10.3, 10.8, 11.2], "r²SCAN+rVV10": [-2.0, 0.36, 9.2, 9.9, 10.4], "optB88-vdW": [-2.03, 0.22, 10.7, 11.1, 11.4], "RPBE": [-2.69, 0.0, 13.0, 13.1, 13.1], "bonds_at_the_saddle": "Rh–C 2.13 Å", "log10_prefactor": 13.1}, {"step": "Rh(MeCp)(chd)* → Rh(MeCp)(chd)(g)", "rev-vdW-DF2": [3.31, 3.31, -16.6, -10.4, -6.1], "r²SCAN+rVV10": [3.96, 3.96, -23.6, -16.1, -10.9], "optB88-vdW": [3.23, 3.23, -15.8, -9.7, -5.5], "RPBE": [-0.03, 0.0, 13.0, 13.1, 13.1], "log10_prefactor": 18.7}], "HCOOH*": [{"step": "HCOOH* → COOH* + H*", "values": "as above"}, {"step": "HCOOH* → HCOO* + H*", "rev-vdW-DF2": [-0.83, 0.37, 10.5, 10.9, 11.1], "r²SCAN+rVV10": [-0.97, 0.32, 11.0, 11.3, 11.5], "optB88-vdW": [-0.83, 0.38, 10.4, 10.8, 11.1], "RPBE": [-0.75, 0.57, 8.4, 9.1, 9.7], "bonds_at_the_saddle": "O–H 1.40 Å", "log10_prefactor": 14.1}, {"step": "HCOOH* → HCOOH(g)", "rev-vdW-DF2": [1.0, 1.0, 6.0, 7.8, 8.9], "r²SCAN+rVV10": [1.19, 1.19, 3.9, 6.0, 7.5], "optB88-vdW": [1.03, 1.03, 5.7, 7.5, 8.7], "RPBE": [0.38, 0.38, 12.6, 13.1, 13.1], "log10_prefactor": 16.5}], "(MeCp)*": [{"step": "(MeCp)* → cyclo[C(CH2)CHCHCHCH]* + H*", "values": "as above"}], "chd*": [{"step": "chd* → cyclo[CH2CHCHCHCHCH]* + H*", "rev-vdW-DF2": [-0.32, 0.42, 9.5, 10.1, 10.5], "r²SCAN+rVV10": [-0.4, 0.4, 9.8, 10.3, 10.6], "optB88-vdW": [-0.24, 0.52, 8.5, 9.2, 9.7], "RPBE": [-0.09, 0.6, 7.6, 8.5, 9.1], "bonds_at_the_saddle": "C–H 1.46 Å", "log10_prefactor": 13.8}, {"step": "chd* → chd(g)", "rev-vdW-DF2": [2.94, 2.94, -13.0, -7.6, -3.9], "r²SCAN+rVV10": [3.33, 3.33, -17.1, -11.1, -6.8], "optB88-vdW": [2.88, 2.88, -12.4, -7.2, -3.5], "RPBE": [1.52, 1.52, 2.1, 4.8, 6.7], "log10_prefactor": 18.2}]}, "the_precursor_alone": {"about": "One dose and purge of the precursor on the clean face at 400 °C, in rev-vdW-DF2's simulation.", "gases_given_off_less_taken_up_per_nm2": {"H2(g)": 24, "Rh(MeCp)(chd)(g)": -14, "C6H6(g)": 12, "cyclo[C(CH2)CHCHCHCH](g)": 12, "chd(g)": 0.57}, "left_on_each_nm2": {"CCHCHCHC*": 3.0, "C*": 1.0, "C2*": 0.44, "CHCHC*": 0.056}, "doubt": "For its gases to leave at 400 °C, the model's crowding has to weaken their binding: cyclo[C(CH2)CHCHCHCH]'s by at least 1.1 eV. On a real face they may stay, or react in another way.", "one_of_its_routes": "Rh(MeCp)(chd)(g) → Rh(s) + cyclo[C(CH2)CHCHCHCH](g) + C6H6(g) + 3/2 H2(g)", "steps": [{"step": "Rh(MeCp)(chd)(g) → Rh(MeCp)(chd)*", "values": "as above"}, {"step": "Rh(MeCp)(chd)* → Rh(chd)* + (MeCp)*", "values": "as above"}, {"step": "Rh(chd)* → Rh(cyclo[CH2CHCHCHCHCH])* + H*", "values": "as above"}, {"step": "Rh(cyclo[CH2CHCHCHCHCH])* → Rh* + cyclo[CH2CHCHCHCHCH]*", "values": "as above"}, {"step": "cyclo[CH2CHCHCHCHCH]* → C6H6* + H*", "values": "as above"}, {"step": "(MeCp)* → cyclo[C(CH2)CHCHCHCH]* + H*", "values": "as above"}, {"step": "cyclo[C(CH2)CHCHCHCH]* → cyclo[C(CH2)CHCHCHCH](g)", "rev-vdW-DF2": [3.72, 3.72, -20.9, -14.1, -9.3], "r²SCAN+rVV10": [4.19, 4.19, -25.9, -18.2, -12.8], "optB88-vdW": [3.58, 3.58, -19.4, -12.8, -8.3], "RPBE": [2.05, 2.05, -3.1, 0.6, 3.2], "log10_prefactor": 18.6}, {"step": "C6H6* → C6H6(g)", "rev-vdW-DF2": [2.54, 2.54, -9.5, -4.9, -1.7], "r²SCAN+rVV10": [2.94, 2.94, -13.8, -8.4, -4.6], "optB88-vdW": [2.4, 2.4, -8.0, -3.7, -0.6], "RPBE": [0.98, 0.98, 7.2, 8.9, 10.1], "log10_prefactor": 17.5}, {"step": "2 H* → H2*, with no saddle by assumption", "times": "3/2", "values": "as above"}, {"step": "H2* → H2(g)", "times": "3/2", "values": "as above"}, {"step": "Rh* → Rh(s)", "values": "as above"}]}, "by_thermodynamics": {"about": "Each reactant's most favourable overall reaction by itself or with the film, whatever its rate, among the calculated solids and this network's gases, by rev-vdW-DF2's free energy at 300 °C.", "Rh(MeCp)(chd)": {"reaction": "Rh(MeCp)(chd)(g) → Rh(s) + 33/4 C(s) + 15/4 CH4(g)", "electronic energy, and free energy at 200, 300 and 400 °C with each gas at 1 bar, in eV": {"rev-vdW-DF2": [-4.95, -6.7, -7.03, -7.34], "r²SCAN+rVV10": [-5.11, -6.86, -7.19, -7.49], "optB88-vdW": [-5.15, -6.9, -7.22, -7.53], "RPBE": [-4.02, -5.77, -6.1, -6.41]}, "agreement": "The functionals agree on the sign at 300 °C, where they differ by up to 1.12 eV, or 16% of its mean size."}, "HCOOH": {"reaction": "HCOOH(g) → 3/4 CO2(g) + 1/4 CH4(g) + 1/2 H2O(g)", "electronic energy, and free energy at 200, 300 and 400 °C with each gas at 1 bar, in eV": {"rev-vdW-DF2": [-0.48, -0.78, -0.84, -0.9], "r²SCAN+rVV10": [-0.51, -0.81, -0.87, -0.93], "optB88-vdW": [-0.5, -0.8, -0.86, -0.92], "RPBE": [-0.62, -0.92, -0.98, -1.04]}, "agreement": "The functionals agree on the sign at 300 °C, where they differ by up to 0.14 eV, or 16% of its mean size."}}, "decomposition_in_the_gas": {"method": "Single points in Gaussian bases in our DFT code, on PBE0-D3(BJ) structures, for the single steps that a search with the learned potential OrbMol-v2 found likeliest. Saddles have transition-state theory's rates, and bonds that break without one a ceiling, from rejoining at every collision. The rates are for 10 Pa of the vapour in 100 Pa of N2, and are forward ones alone, so less is lost where the products rejoin. Surfaces, chains and routes of several steps aren't counted, and can be far faster. Against 5 measured rates of silanes' and aluminium alkyls' eliminations at high pressure, the rates were off by a mean factor of 18.1 in ωB97M-V, 19.8 in PBE0-D3(BJ) and 86.0 in r²SCAN-D4. As free-energy barriers, in ωB97M-V, 8 differences between them of over 0.2 eV (0.68 on average) were 29% off, and 100% had the right sign. So ωB97M-V missed our pass mark (tenfold, with differences under 50% off and 85% right in sign). No transition metal's rate was checked, nor the slowing at low pressure. These rates aren't in the simulation.", "Rh(MeCp)(chd)": {"fastest_at_400_°C": "Rh(MeCp)(chd) → Rh(MeCp) + chd", "doubts": ["A cyclic diene can pass its hydrogens to the metal and on to another ligand, or lose them as H2, in several steps, which the total lacks.", "Some of these results are doubtful; see the notes after them."], "log10 of a ceiling on the calculated channels' forward rate per second at 200, 300 and 400 °C": {"ωB97M-V": [-13.5, -7.5, -3.3], "PBE0-D3(BJ)": [-15.7, -9.3, -4.8], "r²SCAN-D4": [-18.0, -11.2, -6.4], "ωB97M(2)": [-20.7, -13.4, -8.3], "CCSD(T)": [-19.2, -12.2, -7.3]}, "notes_on_the_results": {"doubts": ["The fastest channel, Rh(MeCp)(chd) → Rh(MeCp) + chd, needs a change of spin, so its real rate may be lower by many powers of ten.", "ωB97M-V's energy of Rh(MeCp)(chd) → Rh(MeCp) + chd is 52 kJ/mol below CCSD(T)'s 373 (both electronic), so the main value is unsure."]}}, "HCOOH": {"fastest_at_400_°C": "HCOOH → H2O + CO", "log10 of the calculated channels' forward rate per second at 200, 300 and 400 °C": {"ωB97M-V": [-18.4, -13.1, -9.4], "PBE0-D3(BJ)": [-18.0, -12.8, -9.1], "r²SCAN-D4": [-16.7, -11.7, -8.2], "ωB97M(2)": [-18.3, -13.0, -9.3], "CCSD(T)": [-18.4, -13.1, -9.3]}}}}, "simulated_growth": {"about": "Simulated every 25 °C. Growth is the metal's atoms a nm² in the last cycle, and counts from 0.15. It's unlimited, as in chemical vapour deposition, if it's over 30 or if a dose of the precursor by itself still deposits over a quarter as much after 200 to 1,900 s of it, on the shared steps, which lack any traps or routes that this cycle's add. That deposit may then still be changing, by tenfold or more. What one reactant deposits otherwise is named at about that share, and etching is a net loss of the metal. Such rates assume an endless supply of gas. Self-limited growth needn't be saturated, since the cycle may clear the residues that stop a reactant by itself. A window is where growth is self-limited, the metal's share of the deposit is within 9 at.% of the film's, the precursor doesn't go on depositing with its residues, and no foreign solid is named. One is named only if it's favoured at the end of every dose (in unlimited growth, of the precursor's), among the elements and the incomplete set of compounds, nearly all binary, that were calculated. The face also has to hold over one atom a nm² of each of its foreign elements, even if only in whole ligands, so a solid may be favoured within a window too. Of several, the one that gains most for each of its atoms is named, though another may be more stable. Where the cycles swing, and no solid passes that test in all of them, one that passes it in over half of them is named. Wherever growth passed those tests as self-limited, up to five cycles were also run with the precursor's dose 100 times as long, and likewise with that of any co-reactant with Al or Zn. The precursor's part of a deposit is its metal, and that co-reactant's is all the rest. Unless that part was then under 4.5 atoms a nm², or under 7.5 times the usual growth, whole runs followed with the dose 10 and 100 times as long, and one that swings gives its mean. A rise from one length to the next is steep if each usual dose's length adds over 0.15 atoms a nm², and over a quarter of the usual growth. Growth doesn't count as self-limited where that part passes 45 atoms a nm² (80 for the precursor on a metal, with a co-reactant of Si or B, or with one of Al or Zn where the precursor alone deposits under 0.15) with or after a steep rise, even if it then levels off. Where the hundredfold dose gave under 45, but over 13.5 and over 22.5 times the usual growth, a dose 1,000 times as long was run too, which counts only if its own rise is steep. All those runs start from the clean face, which a longer dose can poison sooner, so a rise can be missed. The amounts are given up to 400 °C, and not for the further runs. All four functionals put every checked deposition from a halide, a carbonyl or RuO4 too far uphill, by about half of its enthalpy's mean size, so a lack of growth, or etching, may be false even where they agree.", "doubt": "At 475 °C in optB88-vdW the deposit rises in step with the precursor's dose, though the precursor alone deposits almost nothing. That run has only the shared steps, and may crowd the precursor's own O, N or Si differently, so either result may be false. In the model all sites are alike, and each fragment and top has the best place that was found, so on this face every site can act as the step's edge, and the terraces have no paths of their own. As the precursor lands, a ligand already lets go of much of its hold on the metal, so its binding includes that, and its first barriers aren't those of the whole molecule. Whether a search finds such a form is partly chance, and can make similar precursors' binding differ by over 2 eV. The precursor's carbon has no sink in the model's main runs, so any that stays shuts the face, and limits the growth by assumption. A lack of deposition by the precursor alone, or a window's upper end, is therefore no sign that it's stable. In the other limit, if its carbon can also become graphite with no barrier, which may be too easy, the precursor alone first goes on depositing at 100 °C in rev-vdW-DF2. Only bare C atoms and chains become graphite, so any other fragments can jam the face, and delay that by over 100 K. Growth counts as self-limited at 300 to 600 °C in rev-vdW-DF2; 275 to 300 and 500 to 550 °C in optB88-vdW, though it's unlimited at a lower temperature. Only thresholds tell the two apart, so it may still rise in step with the dose. ", "rev-vdW-DF2": {"outcomes": {"50 to 75 °C": "no growth of Rh, with solid C favoured", "100 °C": "self-limited growth, with solid C favoured", "125 to 200 °C": "no growth of Rh, with solid C favoured", "225 to 275 °C": "unlimited growth, with solid C favoured", "300 °C": "self-limited growth, with solid C favoured", "325 to 600 °C": "self-limited growth", "625 to 650 °C": "unlimited growth, with solid C favoured"}, "°C": [100, 150, 200, 250, 300, 350, 400], "Rh in a cycle": [0.46, 0.029, 0.075, 0.29, 1.0, 17, 14], "Rh from the precursor alone, with no sink for its carbon": [0, 0.096, 0.22, 0.2, 0.082, 0, 0], "Rh from the precursor alone, if its residues can form solids, and its carbon graphite, with no barrier": [0.34, 0.021, 0.27, 16, 22, 29, 33], "atoms a nm² in a cycle with longer doses of Rh(MeCp)(chd)": {"100 °C, where a longer dose's amounts are still changing": {"times as long": [1, 10, 100], "Rh": [0.46, 2.5, 2.6]}, "300 °C": {"times as long": [1, 10, 100], "Rh": [1.0, 3.5, 20]}}, "still_changing_in_the_last_cycle": "100 to 200 °C", "earlier_cycles_that_did_grow_where_the_last_doesn't,_if_ten_or_more": {"125 °C": 92, "150 °C": 22, "175 °C": 15, "200 °C": 17}, "C left in broken ligands by its first dose": [14, 14, 16, 16, 16, 17, 17], "at_75_°C_where_the_cycles_give_no_growth": {"left_on_each_nm2": {"CO*": 3.3, "CCHCHCHCC*": 2.0, "O*": 1.4, "H*": 0.94}, "most_limiting_step": "CO* → CO(g), in the dose and purge of HCOOH. Its barrier on the bare face is 2.17 eV. Made ten times faster both ways, it raises the growth a few cycles later from 0.033 to 0.2, the most of 18 tried that pile up no residue. Over the last 20 of 200 more cycles the mean growth is 0.16 with that haste, and 0.033 without."}}, "r²SCAN+rVV10": {"outcomes": {"50 to 300 °C": "no growth of Rh, with solid C favoured", "325 °C": "self-limited growth, with solid C favoured", "350 to 650 °C": "self-limited growth"}, "°C": [100, 150, 200, 250, 300, 350, 400], "Rh in a cycle": [0, 0.011, 0, 0, 0.12, 0.6, 8.0], "Rh from the precursor alone, with no sink for its carbon": [0, 0, 0, 0, 0, 0.028, 0.029], "Rh from the precursor alone, if its residues can form solids, and its carbon graphite, with no barrier": [0, 0.026, 0.016, 0.074, 5.8, 14, 23], "atoms a nm² in a cycle with longer doses of Rh(MeCp)(chd)": {"325 °C": {"times as long": [1, 10, 100], "Rh": [0.17, 0.75, 4.5]}, "350 °C": {"times as long": [1, 10, 100], "Rh": [0.6, 1.4, 8.2]}}, "still_changing_in_the_last_cycle": "150 to 175 °C", "C left in broken ligands by its first dose": [20, 20, 20, 20, 19, 16, 16], "at_300_°C_where_the_cycles_give_no_growth": {"left_on_each_nm2": {"CCHCHCHC*": 3.2, "O*": 2.2, "CHCHC*": 0.79}, "most_limiting_step": "Rh(MeCp)(chd)* → Rh(cyclo[CH2CHCHCHCHCH])(MeCp)* + H*, in the dose and purge of Rh(MeCp)(chd). Its barrier on the bare face is 0.36 eV. Made ten times faster both ways, it raises the growth a few cycles later from 0.12 to 0.36, the most of 22 tried that pile up no residue. Over the last 20 of 200 more cycles the mean growth is 0.31 with that haste, and 0.1 without."}}, "optB88-vdW": {"outcomes": {"50 °C": "no growth of Rh, with solid C favoured", "75 to 250 °C": "unlimited growth, with solid C favoured", "275 to 300 °C": "self-limited growth, with solid C favoured", "325 °C": "growth, with solid C favoured; the deposit rises steeply with a longer dose of Rh(MeCp)(chd), to several layers", "350 to 400 °C": "unlimited growth, with solid C favoured", "425 to 475 °C": "growth; the deposit rises steeply with a longer dose of Rh(MeCp)(chd), to several layers", "500 to 550 °C": "self-limited growth", "575 to 650 °C": "unlimited growth, with solid C favoured"}, "°C": [100, 150, 200, 250, 300, 350, 400], "Rh in a cycle": [410, 0.44, 0.46, 3.4, 10, 37, 34], "Rh from the precursor alone, with no sink for its carbon": [370, 2.0, 1.9, 1.1, 0.099, 0, 0], "Rh from the precursor alone, if its residues can form solids, and its carbon graphite, with no barrier": [370, 0.21, 2.2, 9.6, 46, 61, 74], "atoms a nm² in a cycle with longer doses of Rh(MeCp)(chd)": {"275 °C": {"times as long": [1, 10, 100], "Rh": [7.6, 18, 58]}, "300 °C": {"times as long": [1, 10, 100], "Rh": [10, 31, 120]}, "325 °C": {"times as long": [1, 10, 100], "Rh": [12, 44, 210]}}, "still_changing_in_the_last_cycle": "75 to 250 °C", "C left in broken ligands by its first dose": [14, 14, 16, 16, 17, 18, 18], "at_50_°C_where_the_cycles_give_no_growth": {"left_on_each_nm2": {"CO*": 5.9, "O*": 1.8, "CCHCHCHCC*": 1.4, "H*": 0.56}, "most_limiting_step": "CO* → CO(g), in the dose and purge of HCOOH. Its barrier on the bare face is 2.11 eV. Made ten times faster both ways, it raises the growth a few cycles later from 0.0046 to 0.24, the most of 17 tried that pile up no residue. Over the last 20 of 200 more cycles the mean growth is 2.2 with that haste, and 0.0046 without."}}, "RPBE": {"outcomes": {"50 to 175 °C": "no growth of Rh, with solid C favoured", "200 to 425 °C": "no growth of Rh", "450 to 650 °C": "unlimited growth"}, "°C": [100, 150, 200, 250, 300, 350, 400], "Rh in a cycle": [0.033, 0.034, 0.037, 0.093, 0.12, 0.13, 0.14], "Rh from the precursor alone, with no sink for its carbon": [0.033, 0.034, 0.037, 0.04, 0.047, 0.052, 0.059], "Rh from the precursor alone, if its residues can form solids, and its carbon graphite, with no barrier": [0.033, 0.034, 0.037, 0.04, 0.047, 0.052, 0.059], "C left in broken ligands by its first dose": [0.84, 0.68, 0.64, 0.62, 0.63, 0.64, 0.67], "at_400_°C_where_the_cycles_give_no_growth": {"left_on_each_nm2": {"O*": 4.7, "Rh*": 0.079}, "most_limiting_step": "Rh(MeCp)(chd)(g) → Rh(MeCp)(chd)*, in the dose and purge of Rh(MeCp)(chd). Its barrier on the bare face is 0.03 eV. Made ten times faster both ways, it raises the growth a few cycles later from 0.14 to 0.38, the most of 40 tried that pile up no residue. Over the last 20 of 200 more cycles the mean growth is 0.38 with that haste, and 0.14 without."}}, "rev-vdW-DF2, if every adsorbate crowds every other": {"50 to 100 °C": "unlimited growth, with solid C favoured", "125 °C": "self-limited growth, with solid C favoured", "150 to 225 °C": "unlimited growth, with solid C favoured", "250 to 275 °C": "self-limited growth, with solid C favoured", "300 °C": "self-limited growth", "325 to 400 °C": "unlimited growth, with solid C favoured", "425 to 575 °C": "self-limited growth, with solid C favoured", "600 to 650 °C": "self-limited growth"}}, "one_simulated_cycle": {"about": "Cycle 7 of rev-vdW-DF2's simulation at 375 °C, on each nm². Only the largest amounts are given.", "doses": [{"dose": "Rh(MeCp)(chd)", "gases_given_off_less_taken_up": {"H2(g)": 29, "Rh(MeCp)(chd)(g)": -18, "C6H6(g)": 17, "cyclo[C(CH2)CHCHCHCH](g)": 16, "chd(g)": 0.67}, "left_after_its_purge": {"CCHCHCHC*": 3.0, "C*": 1.1, "C2*": 0.43, "CHCHC*": 0.051}}, {"dose": "HCOOH", "gases_given_off_less_taken_up": {"HCOOH(g)": -60000, "CO(g)": 45000, "H2O(g)": 45000, "H2(g)": 15000, "CO2(g)": 15000}, "left_after_its_purge": {"C*": 2.2}}]}, "simulated_window_up_to_400_°C": {"rev-vdW-DF2": "325 to 400 °C", "r²SCAN+rVV10": "350 to 400 °C", "optB88-vdW": "none", "RPBE": "none", "agreement": "The functionals disagree on whether there is one.", "rev-vdW-DF2, if every adsorbate crowds every other": "300 °C", "what the precursor's own deposition leaves of each window if its carbon can also become graphite with no barrier": {"rev-vdW-DF2": "none", "r²SCAN+rVV10": "none"}, "caveat": "Within rev-vdW-DF2's window, a long dose of the precursor by itself favours solid C. It might go on decomposing on that solid, which the model can't show, so a real window may end far lower.", "solids_within_a_cycle": "At 375 °C rev-vdW-DF2 favours solid C after Rh(MeCp)(chd), by 0.83 eV an atom. The model keeps such atoms on top, for another dose to remove, so a real film may be less pure, or that solid.", "self-limited growth, without the window's other conditions": {"rev-vdW-DF2": "100 and 300 to 400 °C", "r²SCAN+rVV10": "325 to 400 °C", "optB88-vdW": "275 to 300 °C", "RPBE": "none"}}}